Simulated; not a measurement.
{"formula": "BaSF6", "space_group": "C2", "property": "effective masses", "method": {"name": "r²SCAN without spin–orbit coupling or phonons, as the bare bands' conductivity masses, averaged over each edge's carriers at 300 K", "program": "The DFT code and BoltzTraP2 26.3.1", "known_error": "We have no test on bands as narrow as its holes', whose masses depend strongly on the functional, and whose real carriers often hop as small polarons, while in our tests the electrons' masses of 12 semiconductors were 8% off HSE06's."}, "notes": ["A carrier's mass is the harmonic mean over directions.", "The distance to the next band is the least at one k-point, among the states within 0.1 eV of the edge.", "Coordinates of k are in the reciprocal axes of the conventional cell.", "The remaining notes are on the crystal's structure and ground state.", "The gap of a halide in r²SCAN is typically 25 to 35% too narrow, by our tests."], "caution": "The crystal's structure or ground state is in some doubt; see the notes after the results.", "structure": {"cell": {"a": 6.283, "b": 7.353, "c": 5.308, "beta": 100.02}, "sites": [["Ba", "2a", 0, 0, 0], ["S", "2b", 0, 0.5464, 0.5], ["F", "4c", 0.0593, 0.395, 0.7152], ["F", "4c", 0.1763, 0.7127, 0.8575], ["F", "4c", 0.2327, 0.0294, 0.5523]], "relaxed_in": "r²SCAN", "starting_structure": "a calculated one from the Alexandria database"}, "values": {"electron_mass_mₑ": 2.4, "electron_masses_by_direction_mₑ": {"at 21° from the normal to the ab plane": 1.5, "along b": 2.2, "at 15° from [10−1]": 8.8}, "electron_density_of_states_mass_mₑ": 2.8, "effective_density_of_conduction_states_at_300_K_per_cm3": 1.2e+20, "conduction_bottom_at": "zone-boundary point k = (0, 0, 0.5)", "distance_to_the_next_conduction_band_eV": 1.57, "hole_mass_mₑ": 5.5, "hole_masses_by_direction_mₑ": {"at 7° from [101]": 3.6, "at 17° from [10−1]": 5.9, "along b": 9.8}, "hole_density_of_states_mass_mₑ": 7.5, "effective_density_of_valence_states_at_300_K_per_cm3": 5.1e+20, "valence_top_at": "near k = (0.63, 0, 0.16)", "distance_to_the_next_valence_band_eV": 0.44}, "ground_state": {"method": "r²SCAN", "program": "dft", "energy_above_hull_meV_per_atom": 119, "magnetic_order": "none"}, "notes_on_the_results": {"notes": ["The remaining notes are on the crystal's structure and ground state.", "The crystal's relaxation moved far from the starting structure."]}, "run_times": {"this_property": ["r²SCAN single point with band energies, 3 runs (8 atoms, 81 k-points): from 7 s (bands at 1 k-point) to 19 s (bands at 130 k-points) on 4 vCPUs (AMD EPYC), summing to 39 s.", "r²SCAN single point with band energies, 3 runs (8 atoms, 81 k-points): from 8 s (bands at 320 k-points) to 15 s (bands at 301 k-points) on 16 vCPUs (AMD EPYC), summing to 37 s.", "BoltzTraP2, band interpolation and Boltzmann transport (8 atoms, 2 bands, 498 irreducible k-points): 8 s on 4 vCPUs (AMD EPYC).", "Together these used 13 vCPU-minutes."]}}